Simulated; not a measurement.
{"formula": "VS2", "space_group": "R-3m", "property": "relaxed structure and formation energy", "method": {"name": "r²SCAN+rVV10", "program": "dft", "known_error": "On layered crystals in our tests, it missed measured formation enthalpies by 0.08 eV per atom and volumes by 1.9% on average. Its competing phases and elements may have used any of our builds. Put on one zero, their energies agreed within 0.13 meV per atom in nine of ten, but about one magnetic run in fifty ended in another state."}, "notes": ["A learned potential took the relaxation's first steps, and DFT finished it. No distortion of lower symmetry was looked for, except any that an order of spins or orbitals brings, so the crystal may be unstable against one.", "The hull is built from a list of measured and predicted phases of these elements, in the same method. Most of those were relaxed by a learned potential and then loosely by DFT, which in a few left the potential's cell as it was.", "In our tests the cohesive energies of 22 transition metals missed by 0.4 eV per atom on average, and a compound carries its elements' errors in proportion.", "The formation energy is relative to bcc V and orthorhombic S₈.", "r²SCAN+rVV10 can give a metal moments that are too large, or that the real one lacks, and can choose the wrong order."], "caution": "Some of these results are doubtful; see the notes after them.", "structure": {"cell": {"a": 3.247, "c": 17.826}, "sites": [["V", "3a", 0, 0, 0], ["S", "6c", 0, 0, 0.2533]], "relaxed_in": "r²SCAN+rVV10", "before_relaxation": {"source": "a calculated one from the Alexandria database", "space_group": "R-3m", "cell": {"a": 3.187, "c": 19.602}, "sites": [["V", "3a", 0, 0, 0], ["S", "6c", 0, 0, 0.2583]]}}, "values": {"formation_energy_eV_per_atom": -1.029, "energy_above_hull_meV_per_atom": 34, "cohesive_energy_eV_per_atom": 4.73, "band_gap_eV": 0.0, "states_at_fermi_level_per_eV_per_atom": 0.17, "unenhanced_sommerfeld_coefficient_mJ_per_K2_per_mol_of_atoms": 0.4, "density_g_per_cm3": 3.52, "volume_Å3_per_atom": 18.09, "magnetic_order": "ferromagnetic", "kind_of_order_is_decided_in_this_method": false, "net_moment_μB_per_formula_unit": 0.99, "dimensions_of_bonding": 2, "is_polar": false, "nearest_neighbours_Å": {"V–S": 2.36}, "neighbours": {"V": "6 S at 2.36 Å [VS₆ octahedron]", "S": "3 V at 2.36 Å"}, "shortest_distances_of_other_pairs_Å": {"V–V": 3.25}, "lowest_mixture_of_other_formulas": [{"formula": "V5S8", "space_group": "C2/m", "share_of_atoms": 0.722, "formation_energy_eV_per_atom": -1.218, "structure_is_from": "the Materials Project"}, {"formula": "VS4", "space_group": "C2/c", "share_of_atoms": 0.278, "formation_energy_eV_per_atom": -0.661, "structure_is_from": "the Materials Project"}], "energy_above_that_mixture_meV_per_atom": 34}, "notes_on_the_results": {"notes": ["The states at the Fermi level are averaged over about 0.1 eV. Its bands overlap so little that this average may be what gives it most of them, so they and the Sommerfeld coefficient are only rough.", "Through its 6 S, V shares edges with 6 V.", "The strongest bonds, judged by their lengths, form layers, and the shortest contact between those is S–S at 3.61 Å.", "Another structure of this formula, one from the Materials Project in space group P6_3/mmc, lies 20 meV per atom below the crystal. That structure has a formation energy of −1.050 eV per atom and 17.7 Å³ per atom, and is listed with 6 atoms in its primitive cell. On its own mesh of k-points, that structure's gap is 0.1 eV in r²SCAN+rVV10 (a full calculation may find another magnetic order, and a gap that differs by about 1 eV).", "The magnetic order is undecided, since the lowest states are too close to rank with confidence.", "The V ions lie on a symmetry axis and, by a rough count from the net moment, may have their d level partly filled, and no run started from a Jahn–Teller distortion that alternates from ion to ion. So r²SCAN+rVV10 could have missed a gap that needs such a distortion, or an order of the orbitals or charges.", "It has no gap, as the valence and conduction bands overlap, by at least 0.19 eV.", "Its bands, in r²SCAN+rVV10, touch or overlap only slightly, and that functional can close a real gap."]}, "run_times": {"relaxation_and_ground_state": ["The learned potential PET-OMat, first guess at the structure, which DFT may not use (3 atoms): 8 s on 4 vCPUs (AMD EPYC).", "r²SCAN+rVV10 single point, 7 runs: from 5 s (3 atoms, 196 k-points, spin-polarised) to 10 s (3 atoms, 1,600 k-points, spin-polarised, light settings) on 4 vCPUs (AMD EPYC), summing to 50 s.", "r²SCAN+rVV10 single point, 7 runs (spin-polarised, light settings): from 5 s (6 atoms, 432 k-points) to 11 s (12 atoms, 400 k-points) on 16 vCPUs (AMD EPYC), summing to 52 s.", "r²SCAN+rVV10 relaxation, 9 runs (spin-polarised): from 8 s (3 atoms, 864 k-points, 5 steps) to 57 s (12 atoms, 1,200 k-points, 2 steps) on 16 vCPUs (AMD EPYC), summing to 3.2 min.", "r²SCAN+rVV10 single point with band energies, 3 runs (3 atoms, 4,800 k-points, spin-polarised): from 9 s (bands at 8 k-points) to 17 s (bands at 1,513 k-points) on 16 vCPUs (AMD EPYC), summing to 38 s.", "Together these used 79 vCPU-minutes."]}}